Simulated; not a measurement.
{"formula": "Zn3Fe9(PO4)8", "space_group": "P-1", "property": "band gap", "method": {"name": "HSE06, without phonons or spin–orbit coupling", "program": "dft", "known_error": "In our tests on 44 magnetic insulators of 3d metals, HSE06 missed the measured gap, mostly an edge of absorption, by 0.7 eV on average, and was usually too wide."}, "notes": ["Whether the gap is direct is left open, since the calculated cell is nearly 2 copies of a smaller one, whose bands it folds together.", "Excitations within a partly filled d shell can absorb light far below this gap.", "The remaining notes are on the crystal's structure and ground state.", "r²SCAN+U can choose the wrong magnetic order, or give one to a crystal that really has none."], "caution": "The crystal's structure or ground state is in some doubt; see the notes after the results.", "values": {"band_gap_eV": 3.75, "gap_type": null, "least_direct_gap_eV": null, "sizes_of_the_largest_moments_within_atomic_spheres_μB": {"Fe": 3.49}}, "structure": {"cell": {"a": 6.041, "b": 9.523, "c": 10.443, "alpha": 89.88, "beta": 89.14, "gamma": 89.81}, "sites": [["Zn", "1a", 0, 0, 0], ["Zn", "2i", -0.0006, 0.7499, 0.5003], ["Fe", "1c", 0, 0.5, 0], ["Fe", "2i", 0.2616, 0.2599, 0.7818], ["Fe", "2i", 0.265, 0.491, 0.2822], ["Fe", "2i", 0.2648, 0.9895, 0.283], ["Fe", "2i", 0.2654, 0.7607, 0.7817], ["P", "2i", 0.2372, 0.0352, 0.5987], ["P", "2i", 0.2367, 0.2134, 0.0994], ["P", "2i", 0.2372, 0.5353, 0.599], ["P", "2i", 0.2412, 0.7172, 0.0998], ["O", "2i", 0.0265, 0.6094, 0.6607], ["O", "2i", 0.0267, 0.1097, 0.6599], ["O", "2i", 0.0269, 0.1397, 0.1615], ["O", "2i", 0.0325, 0.6436, 0.1629], ["O", "2i", 0.2189, 0.3739, 0.1024], ["O", "2i", 0.2235, 0.8774, 0.1033], ["O", "2i", 0.2209, 0.3751, 0.6021], ["O", "2i", 0.2207, 0.8749, 0.602], ["O", "2i", 0.2463, 0.0949, 0.4616], ["O", "2i", 0.2458, 0.595, 0.4619], ["O", "2i", 0.2443, 0.1548, 0.9622], ["O", "2i", 0.2484, 0.6594, 0.9626], ["O", "2i", 0.4278, 0.5891, 0.6814], ["O", "2i", 0.4273, 0.0889, 0.6813], ["O", "2i", 0.428, 0.1601, 0.1817], ["O", "2i", 0.4326, 0.6615, 0.1811]], "relaxed_in": "r²SCAN+U (U = 2.5 eV on Fe)", "starting_structure": "a calculated one from the Materials Project"}, "ground_state": {"method": "r²SCAN+U", "program": "dft", "energy_above_hull_meV_per_atom": 6, "band_gap_eV": 3.08, "magnetic_order": "ferrimagnetic", "kind_of_order_is_decided_in_this_method": false}, "notes_on_the_results": {"notes": ["The remaining notes are on the crystal's structure and ground state.", "The magnetic order is undecided, since most of the net moment is that of Fe spins, alone or in chains or layers, on which the other spins' couplings largely cancel, and no order was obtained that differs only in that these alternate."]}, "run_times": {"this_property": ["HSE06 single point with band energies (52 atoms, 8 k-points, bands at 4 k-points, spin-polarised): 4.2 min on 32 vCPUs (Intel Xeon)."]}}